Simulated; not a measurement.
{"formula": "Y2Co3Ga4", "space_group": "Fmmm", "property": "electric field gradients and quadrupole couplings", "method": {"name": "r²SCAN", "program": "dft", "known_error": "In our tests on 74 crystals, none a known magnet or with a U, 83 quadrupole couplings lay typically 10% from the measured ones, but small ones can be far off, and in four salts with nearly degenerate d orbitals Fe's Mössbauer splittings were mostly 1.6 to 3 times too large."}, "notes": ["The gradients are for atoms at rest. Vzz is the tensor's principal value of largest size. A coupling is the size of eQVzz/h, for the isotope's tabulated quadrupole moment Q (Stone, IAEA, INDC(NDS)-0833, 2021). A site's number counts its element's sites in the structure's order.", "The gradients are those of the magnetic state, whose order, uneven filling of the orbitals or slight distortion can give a site a gradient or an asymmetry that the structure's symmetry forbids. Where it makes a site's atoms differ, the largest is given. An NQR line leaves out the hyperfine field of that order, which would split it.", "The remaining notes are on the crystal's structure and ground state.", "r²SCAN puts the magnetic metals Cr, Fe and Co too low in energy beside many of their compounds, so one that has been made can seem unstable, most of all where that element is among its competing phases.", "r²SCAN can give a metal moments that are too large, or that the real one lacks, and can choose the wrong order."], "caution": "Some of these results are doubtful; see the notes after them.", "structure": {"cell": {"a": 5.038, "b": 9.578, "c": 12.462}, "sites": [["Y", "8i", 0, 0, 0.3685], ["Co", "4a", 0, 0, 0], ["Co", "8e", 0.25, 0.25, 0], ["Ga", "16m", 0, 0.1793, 0.1578]], "relaxed_in": "r²SCAN", "starting_structure": "a calculated one from the Alexandria database"}, "values": {"sites": {"Y": {"Vzz_1e21_V_per_m2": -5.5, "asymmetry": 0.02}, "Co1": {"Vzz_1e21_V_per_m2": 5.23, "asymmetry": 0.96, "isotope": "59Co", "quadrupole_coupling_size_MHz": 53.1, "highest_NQR_line_MHz": 10.2}, "Co2": {"Vzz_1e21_V_per_m2": 3.0, "asymmetry": 0.26, "isotope": "59Co", "quadrupole_coupling_size_MHz": 30.4, "highest_NQR_line_MHz": 6.48}, "Ga": {"Vzz_1e21_V_per_m2": -6.9, "asymmetry": 0.33, "Vzz_axis": "at 32° to its shortest bond (to Co)", "isotope": "69Ga", "quadrupole_coupling_size_MHz": 28.5, "highest_NQR_line_MHz": 14.5}}}, "ground_state": {"method": "r²SCAN", "program": "dft", "energy_above_hull_meV_per_atom": 156, "magnetic_order": "ferrimagnetic"}, "notes_on_the_results": {"notes": ["By Löwdin's projections, Ga's p orbital along the axis of Vzz holds 0.88 electrons, and the two across it 0.74 each on average. These counts move charge from anions to cations, so they compare only between sites with like neighbours, and to about 0.03 electron. In our tests an imbalance of under 0.2 electron followed the gradient poorly.", "At Y, Co1 and Co2, a coarser mesh of k-points may change the gradient by up to a quarter, or by 0.04 × 10²¹ V/m² where it is small.", "Where the asymmetry is near 1, Vzz's sign and axis say little.", "The remaining notes are on the crystal's structure and ground state.", "Against the structure on which the magnetic orders were first compared, the lowest one's relaxation strains the crystal by up to 3.5%."]}, "run_times": {"this_property": ["r²SCAN single point with electric field gradients, 2 runs (9 atoms, spin-polarised): 50 s (1,280 k-points) and 2.2 min (2,916 k-points) on 16 vCPUs (AMD EPYC).", "r²SCAN single point (9 atoms, 675 k-points, spin-polarised): 49 s on 16 vCPUs (AMD EPYC).", "Together these used 62 vCPU-minutes."]}}